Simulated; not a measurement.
{"material": "amorphous SiO₂/largely crystalline HfO₂ with an oxide layer of 75% Ga and 25% Ge", "family": "dipole layers between amorphous silica and largely crystalline hafnia", "design": {"dopant": "Ge", "codopant": "Ga", "share": 75}, "added_cations_1e14_per_cm2": {"Ga": 5.44, "Ge": 1.81}, "method": "Learned potentials made this structure. NEP89 quenched the two films, and PET-MAD relaxed them, and then, with every mass set to 25 u, melted the middle of the stack at 5000 K, held it at 3200 K for 4.5 ps, cooled it to 1400 K in 9 ps and then to 100 K, and relaxed it. r²SCAN at 500 eV (PAW, Γ point, dipole correction) then relaxed it for up to 12 steps, towards 0.12 eV/Å. Atoms tagged 0 stayed where the potentials put them, and those tagged 2 moved as one body. The undoped stacks' and crystalline oxides' values were calculated beforehand in the DFT code, with the same PAW files. A threshold shift is the vacuum step of a blank, which is the same stack with a layer of HfO₂, less this stack's.", "check_against_measurements": "This method missed its check: for six elements, differences between mean shifts were 0.32 V off, where 0.25 was allowed and predicting no change gives 0.44. That supports a large change's direction, and not its size. The other quantities are unchecked. No measured shift was compared for Ga. No measured shift was compared for Ge.", "limits": "There is no silicon channel, gate metal or fixed charge, and the layer was put at the interface by hand. The potentials have no explicit long-range electrostatics. PET-MAD's energies favour large dipoles more than r²SCAN's do, so it probably exaggerates differences between layers. The slab's free faces can set its gap. The melt's height is fixed by an assumed volume for each oxide, which the added thickness mostly repeats.", "note": "This is one small glass. Its step scatters from glass to glass by 0.6 to 1.2 V, depending on the layer, so only the mean of many is a prediction. A state's shares are as the DFT code divides it among the atoms, and another division would give other shares.", "zero_of_the_shifts": "The blank only adds HfO₂ to HfO₂, which should shift nothing, yet its vacuum step lies 0.26 ± 0.05 V from that of the stack with no layer, for an unknown cause. So the zero of these shifts is unsure by about that much, and those from the blank were mostly more negative than the measured ones.", "threshold_shift_of_all_cells_V": {"mean": 0.175, "standard_error": 0.072, "cells": 128, "mean_from_the_stack_with_no_layer": 0.44}, "r2SCAN": {"vacuum_step_hafnia_less_silica_eV": -0.566, "slab_gap_eV": 2.881, "highest_filled_state_shares": {"O": 0.96, "Si": 0.0, "Hf": 0.04, "Ga": 0.0, "Ge": 0.0}, "lowest_empty_state_shares": {"O": 0.59, "Si": 0.03, "Hf": 0.07, "Ga": 0.27, "Ge": 0.05}, "threshold_shift_V": -1.34, "largest_force_left_eV_per_angstrom": 0.029, "dopants": {"Ga": {"effective_coordination_number": 3.91, "oxygen_bond_angstrom": 1.852, "share_of_its_oxygens_on_Si": 0.37, "share_of_its_oxygens_on_Hf": 0.58}, "Ge": {"effective_coordination_number": 4.39, "oxygen_bond_angstrom": 1.8, "share_of_its_oxygens_on_Si": 0.0, "share_of_its_oxygens_on_Hf": 0.89}}, "Si_O_Si_bridges": 45, "oxygens_on_one_Si": 7, "O_O_bonds": 0}, "structure_from_the_learned_potentials": {"cell_angstrom": [10.5, 10.5, 29.0], "elements": "O O O O O Si O Si O O O O Si O Si O Si O Si O O O O Si O Si Si Si O Si O O O Si O Si Si O Si Si O O Si O O Si O Si O O O O O O O Si Si O O O O Si O O O O O O Si O O Si O Hf O O O O Hf Hf O O Hf O O Hf O O Hf O Hf O O O O O Hf O Hf O O O O O O O Hf O O O Hf Hf Hf O O Hf O Hf Hf O O O Hf Hf Hf O O O O O O Hf Hf Hf O O Hf O O O O O O Hf Ga O Ga O Ga O O O Ge Ga O Ge O O O Ga Ga O O O O", "tags": "000101110101011001100000000101101110000000101101110011000101111110111101122221211211221121212222121122221221211221121212221111222112111211111212111111111111111111111", "positions_angstrom": [[1.98, 3.914, 8.049], [7.871, 2.614, 8.167], [5.545, 5.747, 6.671], [4.689, 7.791, 10.317], [4.013, 0.08, 6.09], [2.316, 2.342, 11.277], [4.592, 5.247, 10.695], [1.29, 5.353, 11.736], [9.98, 6.447, 5.289], [7.864, 5.1, 12.709], [4.756, 4.007, 8.438], [5.612, 1.893, 15.91], [0.583, 4.335, 8.778], [6.942, 9.234, 10.2], [3.978, 0.175, 11.9], [0.914, 9.46, 9.028], [7.845, 2.907, 6.552], [1.726, 3.615, 12.17], [1.997, 0.081, 9.616], [8.814, 4.104, 6.03], [8.344, 1.584, 5.716], [6.611, 7.559, 8.348], [1.002, 4.284, 5.635], [5.262, 9.753, 6.707], [1.362, 9.98, 6.514], [8.335, 0.04, 6.238], [10.143, 5.045, 6.129], [6.66, 1.858, 11.539], [5.351, 8.254, 6.083], [5.742, 7.611, 13.618], [7.064, 1.967, 13.086], [2.798, 0.661, 8.342], [10.229, 5.791, 11.984], [7.709, 8.592, 11.478], [8.73, 2.123, 15.704], [9.176, 7.733, 5.927], [5.084, 4.227, 6.869], [10.095, 8.07, 7.224], [2.203, 3.553, 6.461], [0.196, 9.522, 7.58], [6.27, 3.27, 6.301], [4.989, 9.603, 8.294], [7.769, 5.332, 14.304], [9.394, 0.018, 7.494], [8.077, 1.869, 10.64], [4.693, 3.807, 10.018], [2.123, 1.965, 6.156], [4.078, 6.629, 11.294], [8.868, 9.493, 12.122], [5.907, 3.096, 10.793], [6.756, 10.362, 6.578], [8.835, 9.25, 5.31], [2.47, 6.504, 11.504], [5.488, 0.655, 11.51], [10.26, 2.956, 8.951], [2.582, 0.539, 6.743], [6.294, 7.138, 6.8], [3.162, 10.065, 10.615], [7.734, 7.048, 6.12], [4.693, 6.711, 12.824], [8.577, 4.47, 10.233], [8.716, 5.597, 11.418], [8.15, 7.072, 11.037], [9.871, 7.762, 14.285], [1.326, 1.32, 10.493], [10.331, 5.324, 7.732], [3.362, 2.932, 10.243], [1.077, 4.955, 10.151], [8.686, 2.943, 9.541], [2.609, 0.259, 15.659], [3.7, 4.014, 6.052], [5.756, 8.558, 9.315], [10.466, 7.403, 18.081], [1.826, 7.335, 22.183], [5.324, 0.652, 23.711], [0.076, 0.966, 21.885], [5.323, 3.459, 23.649], [0.894, 5.34, 16.587], [8.827, 2.085, 22.178], [6.877, 8.338, 16.223], [0.505, 2.842, 17.936], [1.824, 0.652, 23.706], [7.231, 3.296, 19.376], [6.96, 6.806, 14.483], [5.328, 8.712, 23.657], [5.327, 7.336, 22.188], [4.944, 7.488, 19.849], [7.396, 1.775, 18.004], [3.577, 10.001, 23.283], [1.771, 7.47, 20.053], [0.078, 10.003, 23.281], [3.932, 10.444, 18.674], [3.576, 0.967, 21.891], [8.827, 5.9, 23.708], [5.322, 5.899, 23.711], [7.08, 8.744, 21.706], [1.888, 1.134, 18.209], [0.076, 6.219, 21.889], [8.603, 0.429, 17.127], [8.652, 4.222, 17.821], [1.825, 5.899, 23.704], [3.576, 6.219, 21.888], [1.822, 3.459, 23.644], [7.076, 6.22, 21.896], [6.947, 5.319, 19.364], [3.57, 3.489, 21.694], [0.074, 4.748, 23.273], [6.534, 9.942, 17.348], [0.076, 8.739, 21.703], [3.317, 5.209, 18.711], [9.915, 3.677, 16.407], [3.572, 4.749, 23.275], [5.325, 2.085, 22.182], [0.164, 5.044, 19.398], [2.287, 7.822, 15.023], [7.077, 10.002, 23.287], [8.301, 9.711, 15.404], [1.825, 2.084, 22.175], [5.148, 5.902, 18.574], [1.829, 8.71, 23.652], [8.825, 3.461, 23.647], [0.071, 3.49, 21.69], [0.599, 6.513, 14.944], [5.415, 1.11, 18.018], [10.372, 8.787, 19.576], [3.121, 1.51, 12.426], [7.074, 3.493, 21.696], [7.076, 0.97, 21.897], [8.828, 8.711, 23.66], [0.6, 10.293, 13.921], [5.61, 2.135, 19.776], [7.074, 4.75, 23.28], [8.826, 6.138, 18.623], [3.374, 8.747, 19.574], [8.895, 7.42, 20.118], [8.831, 0.653, 23.708], [1.632, 6.14, 18.427], [1.581, 2.187, 19.98], [5.275, 7.038, 16.924], [9.033, 2.589, 20.018], [1.54, 9.978, 19.277], [3.585, 8.743, 21.701], [0.881, 2.807, 14.993], [8.827, 7.338, 22.188], [3.761, 7.77, 16.151], [3.739, 9.575, 13.044], [7.074, 2.44, 14.823], [6.554, 8.554, 12.64], [9.415, 9.443, 13.85], [9.274, 5.213, 15.006], [3.697, 3.984, 15.01], [7.932, 7.102, 17.201], [4.504, 3.255, 16.356], [0.952, 0.989, 15.286], [0.22, 0.578, 16.92], [0.17, 3.292, 19.74], [2.879, 7.79, 17.762], [5.135, 8.436, 14.91], [3.571, 2.175, 17.462], [2.158, 3.753, 14.095], [2.405, 9.568, 14.261], [5.496, 4.089, 17.529], [1.54, 5.435, 13.577], [6.826, 4.236, 14.962], [9.139, 10.051, 18.777]]}, "structure_after_r2SCAN": {"cell_angstrom": [10.5, 10.5, 29.0], "elements": "O O O O O Si O Si O O O O Si O Si O Si O Si O O O O Si O Si Si Si O Si O O O Si O Si Si O Si Si O O Si O O Si O Si O O O O O O O Si Si O O O O Si O O O O O O Si O O Si O Hf O O O O Hf Hf O O Hf O O Hf O O Hf O Hf O O O O O Hf O Hf O O O O O O O Hf O O O Hf Hf Hf O O Hf O Hf Hf O O O Hf Hf Hf O O O O O O Hf Hf Hf O O Hf O O O O O O Hf Ga O Ga O Ga O O O Ge Ga O Ge O O O Ga Ga O O O O", "tags": "000101110101011001100000000101101110000000101101110011000101111110111101122221211211221121212222121122221221211221121212221111222112111211111212111111111111111111111", "positions_angstrom": [[1.98, 3.914, 8.049], [7.871, 2.614, 8.167], [5.545, 5.747, 6.671], [4.69, 7.771, 10.281], [4.013, 0.08, 6.09], [2.332, 2.319, 11.264], [4.494, 5.212, 10.691], [1.296, 5.365, 11.714], [9.98, 6.447, 5.289], [7.845, 5.068, 12.621], [4.756, 4.007, 8.438], [5.594, 1.865, 15.781], [0.583, 4.335, 8.778], [6.943, 9.247, 10.163], [4.002, 0.166, 11.849], [0.914, 9.46, 9.028], [7.845, 2.907, 6.552], [1.77, 3.617, 12.128], [1.991, 0.08, 9.61], [8.814, 4.104, 6.03], [8.344, 1.584, 5.716], [6.611, 7.559, 8.348], [1.002, 4.284, 5.635], [5.262, 9.753, 6.707], [1.362, 9.98, 6.514], [8.335, 0.04, 6.238], [10.143, 5.045, 6.129], [6.667, 1.858, 11.488], [5.351, 8.254, 6.083], [5.756, 7.608, 13.535], [7.073, 1.931, 13.028], [2.798, 0.661, 8.342], [10.224, 5.774, 11.94], [7.734, 8.598, 11.42], [8.763, 2.085, 15.563], [9.176, 7.733, 5.927], [5.084, 4.227, 6.869], [10.095, 8.07, 7.224], [2.203, 3.553, 6.461], [0.196, 9.522, 7.58], [6.27, 3.27, 6.301], [4.989, 9.603, 8.294], [7.764, 5.306, 14.215], [9.394, 0.018, 7.494], [8.092, 1.872, 10.612], [4.682, 3.785, 10.01], [2.123, 1.965, 6.156], [4.046, 6.63, 11.255], [8.897, 9.513, 12.023], [5.928, 3.123, 10.774], [6.756, 10.362, 6.578], [8.835, 9.25, 5.31], [2.439, 6.561, 11.471], [5.493, 0.663, 11.428], [10.26, 2.956, 8.951], [2.582, 0.539, 6.743], [6.294, 7.138, 6.8], [3.164, 10.053, 10.584], [7.734, 7.048, 6.12], [4.704, 6.704, 12.76], [8.579, 4.486, 10.172], [8.716, 5.6, 11.364], [8.16, 7.076, 10.984], [9.875, 7.744, 14.15], [1.318, 1.309, 10.494], [10.331, 5.324, 7.732], [3.392, 2.852, 10.214], [1.1, 4.959, 10.133], [8.692, 2.95, 9.526], [2.673, 0.211, 15.523], [3.7, 4.014, 6.052], [5.754, 8.559, 9.303], [10.494, 7.343, 17.892], [1.812, 7.281, 22.012], [5.31, 0.598, 23.54], [0.062, 0.911, 21.713], [5.309, 3.405, 23.478], [0.915, 5.267, 16.448], [8.813, 2.03, 22.007], [6.912, 8.32, 16.1], [0.461, 2.752, 17.79], [1.81, 0.598, 23.535], [7.205, 3.256, 19.2], [6.965, 6.778, 14.38], [5.314, 8.658, 23.486], [5.313, 7.282, 22.016], [4.939, 7.424, 19.698], [7.402, 1.732, 17.836], [3.563, 9.946, 23.111], [1.766, 7.406, 19.881], [0.064, 9.948, 23.109], [3.94, 10.359, 18.483], [3.562, 0.912, 21.72], [8.812, 5.845, 23.537], [5.307, 5.844, 23.539], [7.066, 8.69, 21.534], [1.892, 1.074, 18.072], [0.062, 6.164, 21.717], [8.632, 0.4, 16.998], [8.661, 4.178, 17.655], [1.81, 5.844, 23.533], [3.562, 6.165, 21.717], [1.808, 3.405, 23.472], [7.061, 6.166, 21.724], [6.977, 5.293, 19.215], [3.555, 3.434, 21.522], [0.059, 4.694, 23.102], [6.567, 9.899, 17.228], [0.062, 8.685, 21.531], [3.348, 5.14, 18.484], [9.93, 3.641, 16.259], [3.558, 4.695, 23.103], [5.311, 2.03, 22.01], [0.183, 4.98, 19.236], [2.3, 7.782, 14.913], [7.063, 9.948, 23.115], [8.336, 9.684, 15.282], [1.811, 2.03, 22.004], [5.175, 5.863, 18.435], [1.815, 8.656, 23.481], [8.81, 3.406, 23.476], [0.057, 3.436, 21.519], [0.588, 6.521, 14.87], [5.422, 1.046, 17.877], [10.394, 8.718, 19.408], [3.136, 1.479, 12.41], [7.06, 3.439, 21.524], [7.062, 0.915, 21.726], [8.814, 8.657, 23.489], [0.658, 10.251, 13.794], [5.615, 2.054, 19.627], [7.06, 4.695, 23.108], [8.834, 6.085, 18.466], [3.367, 8.7, 19.423], [8.906, 7.375, 19.941], [8.817, 0.599, 23.537], [1.649, 6.063, 18.276], [1.578, 2.142, 19.822], [5.308, 6.98, 16.792], [9.009, 2.552, 19.845], [1.56, 9.93, 19.16], [3.57, 8.688, 21.53], [0.923, 2.768, 14.879], [8.813, 7.284, 22.017], [3.787, 7.717, 16.031], [3.807, 9.528, 12.96], [7.085, 2.414, 14.756], [6.59, 8.562, 12.591], [9.461, 9.436, 13.742], [9.274, 5.203, 14.893], [3.698, 4.048, 15.003], [7.974, 7.075, 17.045], [4.518, 3.228, 16.29], [1.024, 0.954, 15.154], [0.271, 0.5, 16.764], [0.152, 3.227, 19.582], [2.879, 7.738, 17.611], [5.151, 8.425, 14.827], [3.567, 2.142, 17.35], [2.191, 3.77, 14.051], [2.442, 9.513, 14.146], [5.571, 3.995, 17.466], [1.548, 5.438, 13.515], [6.829, 4.211, 14.884], [9.178, 10.008, 18.628]]}, "run_times": ["melt and quench of 2 cells with the learned potential PET-MAD, 64 runs (165 atoms): 2,608 to 5,691 s each on 4 vCPUs (AMD EPYC, Intel Xeon).", "r²SCAN relaxation, 128 runs (165 atoms): 103 to 816 s each on 16 vCPUs (AMD EPYC, Intel Xeon).", "HSE06 single point, 4 runs (165 atoms): 396 to 759 s each on 16 vCPUs (AMD EPYC)."]}